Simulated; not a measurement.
{"material": "amorphous Nb₆₂Ti₂₀Al₁₁Si₇ oxide", "nominal_atomic_percent": {"Al": 3.38, "Nb": 19.05, "O": 69.28, "Si": 2.15, "Ti": 6.14}, "how_its_cells_were_made": "The learned potential PET-MAD-S 1.6 cooled 6 melts of about 98 atoms (starting temperature 3200 to 4000 K) at 71 to 88 K/ps, with its pressure corrected to DFT's, to 45% of their starting temperature, and then to 300 K in a few ps. VASP, in r²SCAN+rVV10 without spin, then relaxed each glass's atoms and volume at 0 K. Springs kept the hot anions from pairing. So fast a quench leaves more disorder than a real glass has, and the composition may really crystallise or unmix.", "cell": "Number 2 of 6. One cell's values scatter about the glass's.", "atoms_in_the_cell": {"Al": 4, "Nb": 18, "O": 67, "Si": 2, "Ti": 6}, "structure": {"method": "A learned potential's quench, last relaxed in r²SCAN+rVV10 by our DFT code.", "cubic_cell_side_angstrom": 10.864, "positions_angstrom": {"Al": [[2.02, 3.89, 10.02], [9.75, 4.83, 9.86], [2.17, 0.81, 9.79], [0.4, 7.59, 6.47]], "Nb": [[5.24, 6.66, 5.37], [9.32, 9.97, 6.92], [9.8, 1.31, 9.47], [3.99, 9.35, 7.85], [3.22, 6.07, 7.64], [6.64, 0.01, 8.21], [8.43, 6.43, 7.4], [3.19, 2.45, 3.28], [0.25, 4.41, 7.06], [2.67, 7.16, 0.38], [6.54, 5.81, 10.25], [2.77, 10.3, 1.93], [8.27, 10.86, 0.9], [4.84, 2.98, 9.14], [5.54, 8.6, 1.59], [0.77, 4.56, 1.8], [10.17, 8.34, 10.22], [1.41, 9.99, 4.95]], "O": [[3.35, 7.2, 9.56], [1.85, 0.17, 0.55], [8.68, 10.3, 2.7], [3.05, 2.36, 9.86], [5.11, 10.54, 6.82], [10.57, 5.91, 6.13], [0.22, 0.45, 4.69], [3.68, 2.97, 4.98], [0.74, 1.47, 9.12], [7.21, 6.34, 6.01], [10.44, 5.24, 0.66], [2.89, 0.2, 4.1], [7.51, 0.41, 6.37], [7.89, 0.34, 9.83], [4.16, 2.54, 7.4], [3.06, 9.52, 6.01], [5.37, 9.81, 9.13], [1.38, 6.54, 2.42], [0.47, 9.51, 6.59], [10.79, 2.94, 5.94], [5.11, 3.1, 2.6], [9.54, 0.86, 7.59], [1.2, 3.19, 0.66], [7.54, 1.62, 1.62], [1.4, 2.15, 3.25], [1.71, 7.17, 7.59], [5.54, 8.52, 5.1], [9.93, 7.75, 2.94], [3.59, 9.11, 0.73], [4.07, 6.9, 1.78], [8.74, 1.95, 4.24], [4.8, 4.94, 6.58], [8.12, 5.2, 10.7], [2.26, 5.36, 0.27], [6.07, 7.56, 0.15], [2.75, 10.33, 8.8], [1.0, 8.14, 0.23], [5.79, 0.55, 4.14], [5.38, 4.95, 0.69], [6.23, 2.93, 5.66], [4.62, 7.51, 7.47], [2.88, 4.27, 2.63], [8.84, 9.35, 5.14], [0.92, 7.93, 4.79], [10.27, 9.69, 9.01], [0.58, 4.41, 9.03], [5.44, 2.18, 10.82], [6.13, 10.36, 1.17], [9.16, 4.75, 7.94], [9.61, 7.91, 7.08], [9.95, 0.63, 0.46], [4.31, 9.36, 3.05], [9.36, 3.01, 9.83], [9.83, 6.72, 9.39], [7.87, 9.38, 7.93], [5.95, 4.46, 9.0], [8.76, 8.9, 0.42], [3.43, 6.63, 5.51], [6.24, 1.8, 8.45], [6.87, 8.12, 2.81], [2.03, 4.68, 6.77], [10.55, 3.95, 3.26], [3.38, 4.64, 8.96], [1.33, 9.27, 2.91], [5.48, 5.71, 3.76], [7.18, 6.82, 8.68], [3.84, 1.07, 1.97]], "Si": [[0.65, 7.73, 3.18], [4.75, 3.37, 6.15]], "Ti": [[8.49, 8.75, 3.49], [5.73, 1.64, 1.59], [7.14, 1.5, 5.0], [4.59, 5.07, 2.29], [4.63, 10.09, 4.78], [10.51, 2.38, 4.23]]}}, "density": {"method": "The volume that VASP's r²SCAN+rVV10 gave after the learned potential's quench.", "known_error": "It was 4% from the measured density (root mean square) in 45 oxide glasses and dense films.", "g_per_cm3": 4.14}, "thermal_conductivity": {"method": "Calculated by the harmonic theory of Allen and Feldman, in r²SCAN+rVV10 without spin, by our plane-wave PAW DFT code. That relaxed the cell's atoms again at its volume, to 0.003 eV/Å, and found its force constants by perturbation theory, at 500 eV and Γ. They were interpolated to 4×4×4 wavevectors, with the long-ranged forces of the Born charges. A mode's diffusivity sums its couplings to the others by the heat flux, and we gave that sum's delta function a Gaussian's standard deviation of 1.2 meV, which is four spacings of the lower half of the modes. The modes have Bose–Einstein statistics, and the structure is frozen at every temperature. Anharmonicity, the long free paths of sound waves, any electrons' heat and a film's interfaces are left out.", "known_error": "It usually reads low, and it failed its check on films. For about 55 bulk oxide glasses at room temperature, it gave a median 0.8 of the measured value, and 0.65 to 1.1 for eight in ten. About a quarter of those were measured as diffusivities, which we multiplied by our own heat capacities. For 19 oxide and nitride films the median was 0.8 too, but that range was 0.5 to 1.6, and it predicted the changes between one laboratory's films no better than assuming none. In–Zn and In–Ga–Zn oxides read 0.45 to 0.75, and no oxide of Hf or Zr could be checked. Other temperatures are nearly unchecked, and the cold values can be much lower still, as Si₃N₄'s was at 100 K.", "at_300_k_w_per_m_k": 0.849, "along_x_y_and_z_at_300_k_w_per_m_k": [0.846, 0.814, 0.888], "by_temperature_w_per_m_k": {"100 K": 0.42, "150 K": 0.584, "200 K": 0.7, "250 K": 0.786, "300 K": 0.849, "400 K": 0.933, "500 K": 0.982, "600 K": 1.01}}, "dielectric_response": {"method": "Perturbation theory in r²SCAN+rVV10 by our DFT code, on a shifted 2×2×2 mesh, with the ions' part from the harmonic modes at Γ. One soft mode can dominate that part in a cell.", "known_error": "These weren't themselves checked against measurements. In 356 oxide cells both constants were a median 2% above those of a method in VASP, whose static constant erred by about 25% against measured oxides. That one was 1.6 to 1.8 times too high for five of nine films with much La or Zr, and only 0.4 to 0.6 of the four highest measured constants, those of Nb₂O₅, SrTa₂O₆, LaLuO₃ and a bismuth borate.", "electronic_dielectric_constant": 4.38, "static_dielectric_constant": 18.0, "mean_born_charges_e": {"Al": 3.55, "Nb": 5.87, "O": -2.37, "Si": 4.02, "Ti": 5.18}}, "run_times": ["r²SCAN+rVV10 relaxation, perturbation theory with a field and Allen–Feldman sums in our DFT code (97 atoms): 807 s on 16 vCPUs (AMD EPYC)."]}